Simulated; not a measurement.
{"formula": "SrAgZn", "space_group": "P-6m2", "property": "plasma frequency and Fermi velocity", "method": {"name": "r²SCAN", "program": "The DFT code and BoltzTraP2 26.3.1", "known_error": "In our tests on 28 metals, its plasma frequencies missed the measured ones by 13% in the median and were mostly too high, most of all in the magnets Fe and FeSn, at 1.7 and 2.6 times the measured."}, "notes": ["BoltzTraP2 interpolated the bands from 216 irreducible k-points. The sums over the Fermi surface are at 300 K, without spin–orbit coupling. The plasma frequency is Drude's, unscreened. All electrons are taken to have one mean free path λ, which isn't calculated. Correlations that make electrons heavier are left out."], "structure": {"cell": {"a": 4.591, "c": 4.265}, "sites": [["Sr", "1a", 0, 0, 0], ["Ag", "1d", "1/3", "2/3", 0.5], ["Zn", "1f", "2/3", "1/3", 0.5]], "relaxed_in": "r²SCAN", "starting_structure": "a calculated one from the Alexandria database"}, "values": {"plasma_frequency_eV": 5.58, "rms_fermi_velocity_1e5_m_per_s": 7.3, "resistivity_times_mean_free_path_1e-16_ohm_m2": 13.3, "lowest_plasma_frequency_eV": 4.54, "highest_plasma_frequency_eV": 6.03, "resistivity_times_mean_free_path_along_best_axis_1e-16_ohm_m2": 12.0, "resistivity_times_mean_free_path_along_worst_axis_1e-16_ohm_m2": 17.3}, "ground_state": {"method": "r²SCAN", "program": "dft", "energy_above_hull_meV_per_atom": 10, "magnetic_order": "none"}, "notes_on_the_results": {"notes": ["The plasma frequency is 6.03 eV in the ab plane and 4.54 along c, with a root mean square of 5.58. On their own k-mesh, these sums have 0.58 states per eV and atom at the Fermi level.", "The resistivity times λ is 12.0 × 10⁻¹⁶ Ω m² in the ab plane and 17.3 along c, with a harmonic mean of 13.3."]}, "run_times": {"this_property": ["r²SCAN single point with band energies, 3 runs (3 atoms, 9×9×9 k-mesh): from 10 s (bands at 84 k-points) to 18 s (bands at 320 k-points) on 4 vCPUs (Intel Xeon), summing to 38 s.", "BoltzTraP2, band interpolation and Boltzmann transport, 2 runs (3 atoms, 4 bands): 16 s (216 irreducible k-points) and 17 s (84 irreducible k-points) on 4 vCPUs (AMD EPYC).", "Together these used 4.7 vCPU-minutes."]}}